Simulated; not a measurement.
{"formula": "Y8InSe4", "space_group": "I4/m", "property": "relaxed structure and formation energy", "method": {"name": "r²SCAN+rVV10", "program": "dft"}, "notes": ["A learned potential took the relaxation's first steps, and DFT finished it. No distortion of lower symmetry was looked for, except any that an order of spins or orbitals brings, so the crystal may be unstable against one.", "The hull is built from a list of measured and predicted phases of these elements, in the same method. Most of those were relaxed by a learned potential and then loosely by DFT, which in a few left the potential's cell as it was.", "In our tests the cohesive energies of 22 transition metals missed by 0.4 eV per atom on average, and a compound carries its elements' errors in proportion.", "The states at the Fermi level are averaged over about 0.1 eV.", "A label such as Y1 counts that element's sites, in the structure's order.", "The formation energy is relative to hcp Y (ferromagnetic in r²SCAN+rVV10, unlike the real metal; the moments lower that metal by about 40 meV per Y atom), fcc In and trigonal Se.", "Our list of phases has no other structure of this formula, so none was compared."], "values": {"formation_energy_eV_per_atom": -1.289, "energy_above_hull_meV_per_atom": 97, "cohesive_energy_eV_per_atom": 5.0, "band_gap_eV": 0.0, "states_at_fermi_level_per_eV_per_atom": 0.5, "unenhanced_sommerfeld_coefficient_mJ_per_K2_per_mol_of_atoms": 1.18, "density_g_per_cm3": 5.36, "volume_Å3_per_atom": 27.19, "magnetic_order": "none", "dimensions_of_bonding": 3, "is_polar": false, "nearest_neighbours_Å": {"Y–Se": 2.8, "Y–In": 3.3}, "neighbours": {"Y1": "3 Se (1 at 2.80 and 2 at 2.81 Å) and 4 Y at 3.67 Å", "Y2": "3 Se (2 at 2.84 and 1 at 3.00 Å) and 2 In at 3.30 Å [YSe₃, with angles of 72 and 89°]", "In": "8 Y at 3.30 Å [cube]", "Se": "6 Y at 2.80 to 3.00 Å [SeY₆ octahedron, angles 82 to 108°]"}, "shortest_distances_of_other_pairs_Å": {"In–In": 3.97}, "lowest_mixture_of_other_formulas": [{"formula": "Y6InSe4", "space_group": "Cmcm", "share_of_atoms": 0.846, "formation_energy_eV_per_atom": -1.638, "structure_is_from": "Alexandria"}, {"formula": "Y", "share_of_atoms": 0.154}], "energy_above_that_mixture_meV_per_atom": 97}, "structure": {"cell": {"a": 13.343, "c": 3.971}, "sites": [["Y", "8h", 0.0472, 0.3432, 0], ["Y", "8h", 0.3428, 0.3807, 0], ["In", "2a", 0, 0, 0], ["Se", "8h", 0.1592, 0.6957, 0]], "relaxed_in": "r²SCAN+rVV10", "before_relaxation": {"source": "a calculated one from the Alexandria database", "space_group": "I4/m", "cell": {"a": 13.432, "c": 3.979}, "sites": [["Y", "8h", 0.0466, 0.3429, 0], ["Y", "8h", 0.3427, 0.3801, 0], ["In", "2a", 0, 0, 0], ["Se", "8h", 0.1595, 0.6951, 0]]}}, "notes_on_the_results": {"notes": ["Through its 3 Se, Y1 shares an edge with 1 Y, and corners with 13 Y (Y–Se–Y 82 to 169°). Through its 3 Se, Y2 shares edges with 3 Y, and corners with 9 Y (Y–Se–Y 84 to 169°). That count leaves out In.", "No lower state came from starting with parallel or opposed spins. The first, coarse run had moments, which died in the relaxation."], "on_the_method": {"known_error": "On compounds with a large volume per atom in our tests, it missed measured formation enthalpies by 0.06 eV per atom and volumes by 1.7% on average. Its competing phases and elements may have used any of our builds. Put on one zero, their energies agreed within 0.13 meV per atom in nine of ten, but about one magnetic run in fifty ended in another state."}}, "run_times": {"relaxation_and_ground_state": ["The learned potential PET-MAD, first guess at the structure, which DFT may not use (13 atoms): 9 s on 4 vCPUs (AMD EPYC).", "r²SCAN+rVV10 single point, 2 runs (13 atoms): 18 s (96 k-points, light settings) and 38 s (24 k-points, spin-polarised) on 4 vCPUs (Intel Xeon).", "r²SCAN+rVV10 single point, 9 runs: from 7 s (13 atoms, 324 k-points) to 66 s (26 atoms, 48 k-points, spin-polarised, light settings) on 16 vCPUs, summing to 4.9 min.", "r²SCAN+rVV10 relaxation, 2 runs (13 atoms, 135 k-points, spin-polarised, 6 steps): 28 to 60 s each on 16 vCPUs.", "r²SCAN+rVV10 single point with band energies (13 atoms, 135 k-points, bands at 114 k-points): 16 s on 16 vCPUs (Intel Xeon).", "Together these used 1.8 vCPU-hours."]}}